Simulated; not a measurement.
{"formula": "C2H12F6N2Si", "space_group": "C2/c", "property": "orbital make-up of the electronic states", "method": {"name": "r²SCAN+rVV10, with Löwdin's projections of the states", "program": "our DFT code", "known_error": "In our tests on 61 crystals, our DFT code and VASP agreed within 0.05 eV on a centre and 1 point on a share nine times in ten, but another choice of orbitals often changes a share by 10 to 60% of itself, and typically moves a centre by 0.1 eV, or by 0.3 for an early metal's d and 0.7 for a metal's p."}, "notes": ["Our DFT code projects the states on free atoms' orbitals, made orthogonal by Löwdin's method, and our own script averages over energy, so counts and shares are approximate.", "A shell's centre is the mean energy of the middle 80% of its filled states, over all its element's atoms, and its marks are the means around their 10% and 90% points. Its count includes its share of the bonds, so a formally empty shell has one too.", "Energies are from the valence-band top, and states are counted down to −12 eV. A shell may have gaps between its marks, so its centre is a mean and needn't be a level. Weight in a distant band can pull a mark far out, and the centre too.", "The shares of the highest filled and the lowest empty state are means over any states that are degenerate with them. Those within 0.3 eV can differ, since a flatter band nearby can outweigh that state.", "The remaining notes are on the crystal's structure and ground state.", "In a crystal of molecules, the gap in r²SCAN+rVV10 was typically 35 to 45% narrower than by G₀W₀ in our tests."], "caution": "Some of these results are doubtful; see the notes after them.", "structure": {"cell": {"a": 9.648, "b": 9.352, "c": 9.129, "beta": 100.68}, "sites": [["N", "8f", 0.2245, 0.0343, 0.085], ["H", "8f", 0.1161, 0.3845, 0.4294], ["H", "8f", 0.1424, 0.0887, 0.0199], ["H", "8f", 0.1428, 0.4845, 0.0724], ["H", "8f", 0.1822, 0.0282, 0.6575], ["H", "8f", 0.212, 0.3908, 0.854], ["H", "8f", 0.2329, 0.1261, 0.426], ["Si", "4e", 0, 0.7982, 0.25], ["C", "8f", 0.1946, 0.4458, 0.5042], ["F", "4e", 0, 0.6181, 0.25], ["F", "4e", 0, 0.9795, 0.25], ["F", "8f", 0.0049, 0.2001, 0.9366], ["F", "8f", 0.1797, 0.2004, 0.78]], "relaxed_in": "r²SCAN+rVV10", "starting_structure": "a calculated one from the Materials Project"}, "values": {"filled_shells": {"N 2p": {"electrons_per_atom": 4.1, "centre_eV": -5.25, "lower_mark_eV": -8.0, "upper_mark_eV": -1.9}, "H 1s": {"electrons_per_atom": 0.6, "centre_eV": -4.44, "lower_mark_eV": -10.0, "upper_mark_eV": -1.4}, "Si 3p": {"electrons_per_atom": 0.6, "centre_eV": -3.86, "lower_mark_eV": -4.1, "upper_mark_eV": -3.2}, "C 2p": {"electrons_per_atom": 3.2, "centre_eV": -2.63, "lower_mark_eV": -5.4, "upper_mark_eV": -1.3}, "F 2p": {"electrons_per_atom": 5.7, "centre_eV": -1.76, "lower_mark_eV": -4.3, "upper_mark_eV": -0.2}}, "shares_within_0.3_eV_of_the_valence_band_top_percent": {"F 2p": 96, "C 2p": 1, "N 2p": 1, "H 1s": 1}, "shares_within_0.3_eV_of_the_conduction_band_bottom_percent": {"H 1s": 42, "C 2p": 7, "F 2p": 1, "N 2p": 1, "Si 3p": 1, "the rest": 48}, "shares_of_the_highest_filled_state_percent": {"F 2p": 96, "C 2p": 2, "N 2p": 1, "H 1s": 1}, "shares_of_the_lowest_empty_state_percent": {"H 1s": 43, "C 2p": 6, "N 2p": 1, "F 2p": 1, "the rest": 48}}, "ground_state": {"method": "r²SCAN+rVV10", "program": "our DFT code", "energy_above_hull_meV_per_atom": 51, "magnetic_order": "none"}, "notes_on_the_results": {"notes": ["What a shell has below the lowest energy that is counted, as in the 2s bands of N, O and F, is left out, so its count can be short. That limit may run through a band here, so the marks and centres of H 1s may depend on it.", "The rest of the states lies in shells that aren't named, such as most elements' outer s, or in no orbital, as between the atoms. At the conduction-band bottom it is so large that the named shells are a poor description."]}, "run_times": {"this_property": ["Our DFT code, r²SCAN+rVV10 single point with density of states (46 atoms, 48 k-points, 567-point k-mesh for the density of states): 85 s on 16 vCPUs (Intel Xeon)."]}}